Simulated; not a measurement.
{"formula": "La3SeS3", "space_group": "R-3", "property": "relaxed structure and formation energy", "method": {"name": "r²SCAN+rVV10", "program": "dft"}, "notes": ["A learned potential took the relaxation's first steps, and DFT finished it. No distortion of lower symmetry was looked for, except any that an order of spins or orbitals brings, so the crystal may be unstable against one.", "The hull is built from a list of measured and predicted phases of these elements, in the same method. Most of those were relaxed by a learned potential and then loosely by DFT, which in a few left the potential's cell as it was.", "The states at the Fermi level are averaged over about 0.1 eV.", "The formation energy is relative to double hcp La, trigonal Se and orthorhombic S₈.", "Our list of phases has no other structure of this formula, so none was compared."], "structure": {"cell": {"a": 8.684, "c": 17.657}, "sites": [["La", "18f", 0.0056, 0.3658, 0.4203], ["Se", "6c", 0, 0, 0.1672], ["S", "18f", 0.0057, 0.2925, 0.5906]], "relaxed_in": "r²SCAN+rVV10", "before_relaxation": {"source": "a calculated one from the Alexandria database", "space_group": "R-3", "cell": {"a": 8.727, "c": 17.685}, "sites": [["La", "18f", 0.0061, 0.3648, 0.4206], ["Se", "6c", 0, 0, 0.1669], ["S", "18f", 0.006, 0.2954, 0.5906]]}}, "values": {"formation_energy_eV_per_atom": -2.406, "energy_above_hull_meV_per_atom": 76, "cohesive_energy_eV_per_atom": 5.92, "band_gap_eV": 0.0, "states_at_fermi_level_per_eV_per_atom": 0.43, "unenhanced_sommerfeld_coefficient_mJ_per_K2_per_mol_of_atoms": 1.02, "density_g_per_cm3": 5.11, "volume_Å3_per_atom": 27.46, "magnetic_order": "none", "dimensions_of_bonding": 3, "is_polar": false, "nearest_neighbours_Å": {"La–S": 2.88, "La–Se": 3.07}, "neighbours": {"La": "5 S at 2.88 to 3.07 Å, 2 Se at 3.07 and 3.15 Å and 1 La at 3.69 Å", "Se": "6 La (3 at 3.07 and 3 at 3.15 Å)", "S": "5 La at 2.88 to 3.07 Å"}, "lowest_mixture_of_other_formulas": [{"formula": "La2SeS2", "space_group": "Pnma", "share_of_atoms": 0.714, "formation_energy_eV_per_atom": -2.487, "structure_is_from": "our own calculations"}, {"formula": "LaS", "space_group": "Fm-3m", "share_of_atoms": 0.286, "formation_energy_eV_per_atom": -2.466, "structure_is_from": "the Materials Project"}], "energy_above_that_mixture_meV_per_atom": 76}, "notes_on_the_results": {"notes": ["Through its 2 Se and 5 S, La shares faces with 3 La, edges with 7 La, and corners with 6 La.", "No lower state came from starting with parallel spins."], "on_the_method": {"known_error": "On compounds with a large volume per atom in our tests, it missed measured formation enthalpies by 0.06 eV per atom and volumes by 1.7% on average. Its competing phases and elements may have used any of our builds. Put on one zero, their energies agreed within 0.13 meV per atom in nine of ten, but about one magnetic run in fifty ended in another state."}}, "run_times": {"relaxation_and_ground_state": ["The learned potential PET-MAD, first guess at the structure, which DFT may not use (14 atoms): 15 s on 4 vCPUs (AMD EPYC).", "r²SCAN+rVV10 single point, 2 runs (14 atoms): 15 s (80 k-points, light settings) and 18 s (3×3×3 k-mesh, spin-polarised) on 4 vCPUs (AMD EPYC).", "r²SCAN+rVV10 single point, 3 runs (14 atoms): from 8 s (80 k-points, spin-polarised, light settings) to 12 s (324 k-points) on 16 vCPUs (AMD EPYC), summing to 30 s.", "r²SCAN+rVV10 relaxation (14 atoms, 5×5×5 k-mesh, 5 steps): 11 s on 16 vCPUs (Intel Xeon).", "r²SCAN+rVV10 single point with band energies (14 atoms, 5×5×5 k-mesh, bands at 112 k-points): 18 s on 16 vCPUs (AMD EPYC).", "Together these used 19 vCPU-minutes."]}}